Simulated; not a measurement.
{"material": "IrO2", "structure_type": "space group P4_2/mnm", "space_group": "P4_2/mnm (136)", "method": "Plane-wave PAW DFT, on a perfect, fully ordered crystal. r²SCAN, PBEsol and RPBE each relaxed it at 0 K within its space group, and searched its primitive cell for a lower electronic or magnetic state. Each keeps its own lattice. The main method is r²SCAN, whose lattice and moments any further method takes, with no such search. Spin–orbit coupling is left out unless it's named. The linearised Boltzmann equation was solved with harmonic phonons and their couplings from density-functional perturbation theory. It leaves out thermal expansion, anharmonicity, defects, and scattering by other electrons or by spins. A mean resistivity is that of the mean conductivity. A mean free path is the Fermi surface's ρλ over the resistivity, unless it's weighted by the current.", "lab_check": "This method missed its lab check. At room temperature the main method differed from the measured phonon-limited resistivities of 10 compounds by a factor of 1.6 on average (7 too low). Studies of one compound can differ by 70%. It differed from 16 less certain values, most of which include defects' resistance, by a factor of 1.9 on average (15 too low).", "conventional_cell_by_method": {"r²SCAN": {"a_A": 4.4879, "c_A": 3.1614}, "PBEsol": {"a_A": 4.4723, "c_A": 3.1538}, "RPBE": {"a_A": 4.5673, "c_A": 3.1925}}, "primitive_cell_in_r²SCAN": {"vectors_A": [[4.4879, 0.0, 0.0], [0.0, 4.4879, 0.0], [0.0, 0.0, 3.1614]], "fractional_sites": [["Ir", 0.0, 0.0, 0.0], ["Ir", 0.5, 0.5, 0.5], ["O", 0.3086, 0.3086, 0.0], ["O", 0.6914, 0.6914, 0.0], ["O", 0.1914, 0.8086, 0.5], ["O", 0.8086, 0.1914, 0.5]]}, "by_method": {"r²SCAN": {"resistivity_uohm_cm": {"295 K": {"along a": 7.18, "along c": 11.9, "mean": 8.27}, "373 K": {"along a": 10.8, "along c": 18.0, "mean": 12.5}, "673 K": {"along a": 25.2, "along c": 41.9, "mean": 29.1}}, "at_295_K": {"mean_free_path_nm": {"along a": 14.8, "along c": 13.3}, "current_weighted_mean_free_path_nm": {"along a": 17.0, "along c": 13.9}}, "on_the_0_K_Fermi_surface": {"electron_phonon_coupling": 0.166, "transport_coupling": {"along a": 0.182, "along c": 0.171}, "log_mean_phonon_meV": 48.3, "squared_plasma_energy_eV2": {"along a": 18.0, "along c": 10.2}}}, "PBEsol": {"resistivity_uohm_cm": {"295 K": {"along a": 6.75, "along c": 10.8, "mean": 7.71}, "373 K": {"along a": 10.1, "along c": 16.2, "mean": 11.5}, "673 K": {"along a": 23.2, "along c": 37.5, "mean": 26.6}}, "at_295_K": {"mean_free_path_nm": {"along a": 15.8, "along c": 14.2}, "current_weighted_mean_free_path_nm": {"along a": 17.9, "along c": 14.8}}, "on_the_0_K_Fermi_surface": {"electron_phonon_coupling": 0.155, "transport_coupling": {"along a": 0.169, "along c": 0.159}, "log_mean_phonon_meV": 47.1, "squared_plasma_energy_eV2": {"along a": 18.1, "along c": 10.7}}}, "RPBE": {"resistivity_uohm_cm": {"295 K": {"along a": 8.19, "along c": 13.4, "mean": 9.41}, "373 K": {"along a": 12.2, "along c": 19.9, "mean": 14.0}, "673 K": {"along a": 27.8, "along c": 45.7, "mean": 32.0}}, "at_295_K": {"mean_free_path_nm": {"along a": 13.4, "along c": 12.1}, "current_weighted_mean_free_path_nm": {"along a": 15.2, "along c": 12.7}}, "on_the_0_K_Fermi_surface": {"electron_phonon_coupling": 0.161, "transport_coupling": {"along a": 0.175, "along c": 0.164}, "log_mean_phonon_meV": 45.3, "squared_plasma_energy_eV2": {"along a": 16.0, "along c": 9.19}}}, "r²SCAN with spin–orbit coupling": {"resistivity_uohm_cm": {"295 K": {"along a": 11.2, "along c": 18.2, "mean": 12.9}, "373 K": {"along a": 16.8, "along c": 27.3, "mean": 19.3}, "673 K": {"along a": 38.6, "along c": 61.7, "mean": 44.1}}, "at_295_K": {"mean_free_path_nm": {"along a": 11.7, "along c": 9.83}, "current_weighted_mean_free_path_nm": {"along a": 13.4, "along c": 10.4}}, "on_the_0_K_Fermi_surface": {"electron_phonon_coupling": 0.186, "transport_coupling": {"along a": 0.196, "along c": 0.19}, "log_mean_phonon_meV": 48.4, "squared_plasma_energy_eV2": {"along a": 12.5, "along c": 7.4}}}}, "mean_resistivity_at_295_K": {"range_across_methods_as_percent_of_their_mean": 54.0, "over_copper's_in_the_same_functional": {"r²SCAN": 4.99, "PBEsol": 4.76, "RPBE": 5.05, "r²SCAN with spin–orbit coupling": 7.76}}, "convergence_in_r²SCAN_at_295_K": {"meshes": {"electrons": [12, 12, 20], "phonons": [3, 3, 4], "scattering": [12, 12, 20]}, "compared_with": {"electrons": [20, 20, 30], "phonons": [5, 5, 6], "scattering": [18, 18, 28]}, "largest_change_of_the_resistivity_along_an_axis_percent": 0.2}, "run_times": ["r²SCAN relaxation of the crystal, with a search for lower electronic states, in the DFT code (6 atoms): 54 s on 32 vCPUs (AMD EPYC).", "PBEsol relaxation of the crystal, with a search for lower electronic states, in the DFT code (6 atoms): 46 s on 32 vCPUs (Intel Xeon).", "RPBE relaxation of the crystal, with a search for lower electronic states, in the DFT code (6 atoms): 52 s on 32 vCPUs (AMD EPYC 9755).", "r²SCAN phonons and phonon-limited resistivity, in the DFT code, 2 runs (6 atoms): 55 to 311 s each on one H100.", "PBEsol phonons and phonon-limited resistivity, in the DFT code (6 atoms): 405 s on 32 vCPUs (Intel Xeon).", "RPBE phonons and phonon-limited resistivity, in the DFT code, 2 runs (6 atoms): 325 to 1,800 s each on 32 vCPUs (AMD EPYC, Intel Xeon).", "r²SCAN with spin–orbit coupling phonons and phonon-limited resistivity, in the DFT code (6 atoms): 2,859 s on 32 vCPUs (Intel Xeon).", "r²SCAN phonons and phonon-limited resistivity, in the DFT code (6 atoms): 796 s on 32 vCPUs (Intel Xeon).", "PBEsol phonons and phonon-limited resistivity, in the DFT code (6 atoms): 53 s on one H100.", "r²SCAN with spin–orbit coupling phonons and phonon-limited resistivity, in the DFT code (6 atoms): 152 s on one H100."]}